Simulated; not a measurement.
{"subject": "Diffusion of one Ni adatom on monolayer WS₂", "series": ["Adatoms on monolayer WS₂, in which the adatom changes", "Ni adatoms on free-standing monolayers, in which the monolayer changes"], "substrate": "The cell has W₁₆S₃₂ and one adatom, in 12.68 × 12.68 Å at 60°, and is 18.6 Å high. The sheet is free-standing, with no atom held, and its unstrained r²SCAN+rVV10 lattice constant is 3.170 Å. The clean slab was relaxed in each semilocal method, also from one random shake, which found nothing lower by over 0.02 eV.", "method": {"r²SCAN+rVV10": "Plane-wave PAW in the DFT code, with a cutoff of 510 eV (the middle of a smooth one), 2 × 2 k-points centred on Γ, Gaussian smearing of 0.01 eV extrapolated to zero, and a dipole correction. Spin is collinear, with a free moment. Each site and saddle is converged to 0.03 eV/Å on DFT's own forces, and each saddle's DFT curvature along its path is negative or nearly zero, unless a doubt says otherwise. Forces had an SCF tolerance of 1e-6 eV an atom, which is looser than the default. Each energy had the default, and the program's search for lower electronic states.", "rev-vdW-DF2": "Converged in the same way at its own lattice constant (+0.1%), with a cutoff of 420 eV. Its points began at r²SCAN+rVV10's, and it had no search of its own for other sites or paths.", "PBEsol": "Converged in the same way at its own lattice constant (-0.8%), with a cutoff of 420 eV. Its points began at r²SCAN+rVV10's, and it had no search of its own for other sites or paths.", "HSE06+D3(BJ)": "Single points on r²SCAN+rVV10's structures, at 420 eV, with the search for lower electronic states. D3 has its published weights, under which its coefficients can jump along a path, so the barriers are HSE06's without it. Only each route's highest saddle was repeated.", "search": "The learned potential PET-OMat-S v1.0.0 and then PET-OMAD-S v1.0.0, corrected to this case's 11 r²SCAN+rVV10 points, proposed the structures. From 6 unlike places it found 2 sites and traced 2 paths between sites. Exchange with the surface's atoms isn't covered. Every energy here is DFT's, but which sites a saddle joins, and the stability of each point in other directions, rest on that corrected potential.", "left_out": "The energies have no zero-point or thermal part, and no spin–orbit coupling. The cell is neutral, and the surface has no defects but those named."}, "known_errors": ["Against 87 measured barriers on flat faces, mostly of metals, r²SCAN+rVV10's median error is 26% (0.08 eV), more often too high than too low, which misses our mark of 20%. Between cases that share an adatom or a substrate and differ by over 0.1 eV, it has the right order in 169 of 186 pairs, with a mean error of 47% of the mean difference. The measurements have errors too, and those of different laboratories sometimes differ severalfold. Only 9 of them aren't on metals (Ge(001), Si(001), TiO2(110), graphene), and there the median error is 31% (0.09 eV), or 26% in PBEsol.", "Against 26 measured adsorption energies of metal atoms, nearly all on metals, r²SCAN+rVV10's median error is 26% (0.53 eV; always guessing the measured median gives 15%), and it binds too strongly in 21. That misses our mark of 10%.", "A harder search from other starts, begun on another potential, was made for 10 random cases of this sort. It changed 1 of 8 barriers by over 0.03 eV (+0.03 eV), and 1 more had a value in only one of the searches. Rearranged structures are only met by chance, and it met one over 0.1 eV below the usual search's lowest in none of those cases. In one its lowest site was 0.4 eV (15%) higher.", "In 5 random cases on sheets, a wider cell changed barriers by a mean of 0.01 eV (2% of their mean size) and at most 0.02 eV, and adsorption energies by a mean of 0.03 eV (1% of their mean size) and at most 0.08 eV. In 1 case the larger cell gave no barrier."], "meanings": "An adsorption energy is from the clean slab and the free atom, and is negative where the atom binds. A barrier for hopping is the highest saddle on the lowest route that was found from the adatom's lowest site to a copy of it, less that site's energy. A structure counts as rearranged, and not as a site, if an atom of the slab has left its place, or if the adatom lies over 2 Å below where it would touch the slab from above (by covalent radii).", "doubts": ["Some of these results are doubtful; see the notes after them."], "energies_eV": {"barrier for hopping, in the easiest direction": {"r²SCAN+rVV10": 0.977, "rev-vdW-DF2": 0.885, "PBEsol": 0.973, "HSE06": 0.855}, "adsorption energy": {"r²SCAN+rVV10": -2.991, "rev-vdW-DF2": -3.171, "PBEsol": -3.805, "HSE06+D3(BJ)": -2.205}}, "agreement_between_methods": ["The barrier for hopping spans 0.122 eV among these 4 methods, or 13% of their mean size.", "The adsorption energy spans 1.600 eV among these 4 methods, or 53% of their mean size.", "They agree on the sign of each energy that more than one of them gives."], "beyond_DFT": "RPA single points on r²SCAN+rVV10's structures put the easiest hop's saddle +0.86 eV from the site. They take PBEsol's orbitals without spin, a cutoff of 570 eV, a screening cutoff of 300 eV and the same k-mesh, and their convergence in those wasn't tested.", "rates_per_second": {"about": "At 25, 100, 250 and 400 °C, for crossing one copy of that saddle from the site that its barrier counts from, by transition-state theory with no tunnelling or recrossing. Every method takes r²SCAN+rVV10's prefactors, which treat the adatom alone, on a held slab, as a quantum harmonic oscillator. The prefactors haven't been checked against measurements, and an error of 0.1 eV in a barrier changes a rate 49-fold at 25 °C and 5.6-fold at 400 °C.", "hopping, in the easiest direction": {"prefactor": "5.8e12, 5.8e12, 5.7e12, 5.7e12 (from vibrations of 6.2, 6.2 and 7.3 THz at the site, and 6.2 and 7.9 THz across the saddle)", "r²SCAN+rVV10": "1.8e-4, 3.7e-1, 2.2e3, 2.8e5", "rev-vdW-DF2": "6.4e-3, 6.4e0, 1.7e4, 1.3e6", "PBEsol": "2.1e-4, 4.2e-1, 2.4e3, 3.0e5", "HSE06": "2.1e-2, 1.6e1, 3.3e4, 2.3e6", "fastest_over_slowest": "1.2e2, 44, 15, 8.2"}}, "routes_in_r²SCAN+rVV10": {"barrier for hopping, in the easiest direction": "Routes of this height span the whole plane. On the corrected potential one of them has 2 moves, of 1.9 and 1.9 Å, and advances by (-1.6, 2.8) Å."}, "sites_and_saddles_in_r²SCAN+rVV10": {"lowest site": {"place": "the site above W", "nearest_neighbours_A": "3 S at 2.10, 1 W at 2.52", "height_over_the_clean_slab's_outermost_atom_A": 0.95, "most_displaced_atom_of_the_slab": "S, by 0.08 Å", "adatom's_Bader_charge_e": 0.38, "adatom's_Hirshfeld_moment_muB": 0.0, "highest_filled_and_lowest_empty_level_at_the_sampled_k_points_from_the_vacuum_eV": {"r²SCAN+rVV10": [-5.47, -3.55], "HSE06+D3(BJ)": [-5.77, -3.27]}, "atoms_around_the_adatom_A": "Ni 0.00 0.00 0.00; S 1.64 0.95 -0.90; S -1.64 0.95 -0.90; S 0.00 -1.90 -0.90; W 0.00 0.00 -2.52; S 0.00 3.66 -0.95; S 3.17 -1.83 -0.95; S -3.17 -1.83 -0.95; W 1.58 2.75 -2.51; W -1.58 2.75 -2.51; W 3.18 -0.01 -2.51; W -3.18 -0.01 -2.51; W 1.59 -2.75 -2.51; W -1.59 -2.75 -2.51"}, "saddle of the hop": {"energy_over_the_lowest_site_eV": 0.977, "place": "0.7 Å from a hexagon's centre", "nearest_neighbours_A": "2 S at 2.02, 1 S at 2.66, 1 W at 2.81", "height_over_the_clean_slab's_outermost_atom_A": 1.07, "most_displaced_atom_of_the_slab": "S, by 0.15 Å", "adatom's_Bader_charge_e": 0.38, "adatom's_Hirshfeld_moment_muB": 0.0, "highest_filled_and_lowest_empty_level_at_the_sampled_k_points_from_the_vacuum_eV": {"r²SCAN+rVV10": [-5.13, -3.63], "HSE06+D3(BJ)": [-5.6, -3.35]}, "adatom's_rough_share_of_the_motion_along_the_path": 0.93, "atoms_around_the_adatom_A": "Ni 0.00 0.00 0.00; S -1.06 -1.39 -1.02; S 0.67 1.61 -1.02; S 2.12 -1.22 -1.04; W -0.99 0.57 -2.57; S -2.60 1.50 -1.05; W 0.55 -2.18 -2.62; W 2.17 0.61 -2.62; S 0.57 -4.01 -1.07; S 3.76 1.52 -1.07"}, "other site 1": {"energy_over_the_lowest_site_eV": 0.498, "place": "a hexagon's centre", "nearest_neighbours_A": "3 S at 2.05, 3 W at 2.80", "height_over_the_clean_slab's_outermost_atom_A": 0.61, "most_displaced_atom_of_the_slab": "S, by 0.18 Å", "adatom's_Bader_charge_e": 0.36, "adatom's_Hirshfeld_moment_muB": 0.0, "highest_filled_and_lowest_empty_level_at_the_sampled_k_points_from_the_vacuum_eV": {"r²SCAN+rVV10": [-5.58, -3.65]}, "atoms_around_the_adatom_A": "Ni 0.00 0.00 0.00; S 0.00 1.98 -0.51; S 1.72 -0.99 -0.51; S -1.72 -0.99 -0.51; W 1.59 0.92 -2.11; W 0.00 -1.84 -2.11; W -1.59 0.92 -2.11; S 3.20 1.85 -0.60; S 0.00 -3.69 -0.60; S -3.20 1.85 -0.60; S 0.00 1.81 -3.68; S 1.57 -0.91 -3.68; S -1.57 -0.91 -3.68"}}, "clean_surface": {"band_edges_on_a_Γ_centred_3x3_mesh_from_the_vacuum_eV": {"r²SCAN+rVV10": [-5.95, -3.98], "HSE06+D3(BJ)": [-6.12, -3.79]}, "the_same_at_the_k_points_of_the_adatom's_runs,_which_can_miss_the_edges": {"r²SCAN+rVV10": [-5.97, -3.7], "HSE06+D3(BJ)": [-6.19, -3.47]}}, "free_atom": {"moment_muB": {"r²SCAN+rVV10": 2.0, "rev-vdW-DF2": 2.0, "PBEsol": 2.0, "HSE06+D3(BJ)": 2.0}}, "notes_on_the_results": {"doubts": ["For the free atom, the program warned in rev-vdW-DF2 of unfinished search.", "For the lowest site, the program warned in HSE06+D3(BJ) that D3's coefficients switch near this geometry, which affects the adsorption energy."]}, "run_times": ["r²SCAN+rVV10 scan of a sheet's lattice constant in the DFT code (3 atoms): 13 s on 8 vCPUs (AMD EPYC).", "r²SCAN+rVV10 relaxation of a clean slab (48 atoms): 66 s on 16 vCPUs (AMD EPYC).", "search for sites and paths on the learned potential PET-OMat-S v1.0.0 (49 atoms): 95 s on 8 vCPUs (AMD EPYC).", "r²SCAN+rVV10 single points that steer the search in the DFT code, 2 runs (49 atoms): 102 to 147 s each on 16 vCPUs (AMD EPYC).", "search for sites and paths on the learned potential PET-OMAD-S v1.0.0, corrected to the DFT points so far, 3 runs (49 atoms): 70 to 153 s each on 8 vCPUs (AMD EPYC).", "r²SCAN+rVV10 points that settle a minimum, and its search for lower states, in the DFT code, 2 runs (49 atoms): 226 to 305 s each on 16 vCPUs (AMD EPYC, Intel Xeon).", "r²SCAN+rVV10 points that settle a saddle, and its search for lower states, in the DFT code (49 atoms): 285 s on 16 vCPUs (AMD EPYC).", "r²SCAN+rVV10 single point of a clean slab, with the search for lower states, in the DFT code (48 atoms): 81 s on 16 vCPUs (Intel Xeon).", "r²SCAN+rVV10 states of a free atom in the DFT code (1 atoms): 150 s on 8 vCPUs (AMD EPYC).", "r²SCAN+rVV10 single point of a clean slab, for its band edges, in the DFT code (48 atoms): 16 s on 32 vCPUs (Intel Xeon).", "r²SCAN+rVV10 single points for the adatom's vibrations in the DFT code, 2 runs (49 atoms): 131 to 135 s each on 16 vCPUs (AMD EPYC 9755).", "rev-vdW-DF2 scan of a sheet's lattice constant in the DFT code (3 atoms): 23 s on 8 vCPUs (AMD EPYC).", "rev-vdW-DF2 relaxation of a clean slab, 2 runs (48 atoms): 11 to 73 s each on 16 vCPUs (AMD EPYC, Intel Xeon 6975P-C).", "rev-vdW-DF2 single point of a clean slab, with the search for lower states, in the DFT code (48 atoms): 62 s on 16 vCPUs (Intel Xeon).", "rev-vdW-DF2 states of a free atom in the DFT code (1 atoms): 288 s on 8 vCPUs (AMD EPYC).", "rev-vdW-DF2 points that settle a minimum, and its search for lower states, in the DFT code (49 atoms): 120 s on 16 vCPUs (AMD EPYC).", "rev-vdW-DF2 points that settle a saddle, and its search for lower states, in the DFT code (49 atoms): 209 s on 16 vCPUs (AMD EPYC).", "PBEsol scan of a sheet's lattice constant in the DFT code (3 atoms): 12 s on 8 vCPUs (AMD EPYC).", "PBEsol relaxation of a clean slab, 2 runs (48 atoms): 9 to 92 s each on 16 vCPUs (AMD EPYC, Intel Xeon).", "PBEsol single point of a clean slab, with the search for lower states, in the DFT code (48 atoms): 34 s on 16 vCPUs (AMD EPYC).", "PBEsol states of a free atom in the DFT code (1 atoms): 58 s on 8 vCPUs (AMD EPYC).", "PBEsol points that settle a minimum, and its search for lower states, in the DFT code (49 atoms): 115 s on 16 vCPUs (AMD EPYC).", "PBEsol points that settle a saddle, and its search for lower states, in the DFT code (49 atoms): 80 s on 16 vCPUs (AMD EPYC).", "HSE06+D3(BJ) single point of a clean slab, with the search for lower states, in the DFT code (48 atoms): 701 s on 32 vCPUs (AMD EPYC 9755).", "HSE06+D3(BJ) states of a free atom in the DFT code (1 atoms): 130 s on 8 vCPUs (AMD EPYC).", "HSE06+D3(BJ) single point of a clean slab, for its band edges, in the DFT code (48 atoms): 32 s on 32 vCPUs (Intel Xeon).", "HSE06+D3(BJ) single points, with the search for lower states, in the DFT code (49 atoms): 40 s on one H100.", "RPA single points on PBEsol's orbitals in the DFT code (49 atoms): 4,439 s on one H100."]}